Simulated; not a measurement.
{"material": "amorphous Al₅₄Si₃₆La₁₀ oxide", "family": "amorphous high-κ oxides", "design": {"base": "Al", "second": "Si", "second_percent": 36, "third": "La", "third_percent": 10, "fourth": null, "fourth_percent": 0, "nitrogen": 0}, "nominal_atomic_percent": {"Al": 20.15, "La": 3.73, "O": 62.69, "Si": 13.43}, "method": "One cell of this glass, which learned potentials quenched from the melt and DFT then relaxed. One cell's values scatter about the glass's. Springs kept the hot anions from pairing. So fast a quench leaves more disorder than a real glass has, and the composition may really crystallise or unmix. VASP then calculated the cells in r²SCAN+rVV10 at one k-point, without spin. A cell counts as relaxed if no force is over 0.15 eV/Å. A learned potential proposes how the ions follow a strain or a field, and directions in which it slides are pinned. That can leave one cell's modulus a fifth too high. The moduli are Voigt's averages, an upper bound. Neighbours are counted within 1.32 times the cation's usual distance to its three nearest anions, and their means are over the cations. The mean bond length averages each kind of bond's median. The formation energy is from the elements' crystals and molecules, whose runs had their own cutoff and k-meshes, with no correction. ε∞ and the Born charges are plain r²SCAN's. The spectrum is VASP's r²SCAN+U, with a U of 3 eV on La's 4f shell, in Dudarev's form. It is of independent electrons on a 2×2×2 mesh, with the empty bands raised by HSE06's shift from r²SCAN+U's levels. Tauc's line is fitted where α is 30,000 to 200,000 per cm, and no gap is given where it ends well below the cells' lowest transitions. The index is at 633 nm, from ε∞ in a finite field, with that spectrum's dispersion.", "check_against_measurements": {"summary": "Against measurements on dense films and bulk glasses of oxides and oxynitrides, this method's mean error, and its root-mean-square error in a change, were: density 1% low and 5% (45 cases); Young's modulus 18% low and 21% (29 cases); index 1% high and 3% (34 cases); dielectric constant κ 3% low and 37% (76 cases); Tauc gap 13% low and 23% (31 cases, and 1 with no value). Over amorphous materials of all sorts, they were 1% high and 2% for 50 bond lengths, and 1% high and 13% for 53 coordination numbers. No formation energy or thermal conductivity was compared. Those cases had no U on La, so the Tauc gap and the index with it haven't been compared with measurements.", "properties": {"density": {"bar": "met", "least_change_taken_as_resolved": "12%"}, "Young's modulus": {"bar": "missed, with an error in a change of 21% (23% among films), against a bar of 11% and 64% for predicting no change", "least_change_taken_as_resolved": "26%"}, "refractive index": {"bar": "missed, with an error in a change of 4.1% among films, against a bar of 3.5% and 19% for predicting no change", "least_change_taken_as_resolved": "7%"}, "dielectric constant κ": {"bar": "missed, with an error in a change of 37% (45% among films), against a bar of 15% and 90% for predicting no change", "least_change_taken_as_resolved": "57%"}, "Tauc gap": {"bar": "missed, with an error in a change of 23%, against a bar of 9% and 39% for predicting no change", "least_change_taken_as_resolved": "26%"}, "mean bond length": {"bar": "missed, with an error in a change of 2.7% among films, against a bar of 2% and 22% for predicting no change", "least_change_taken_as_resolved": "4%"}, "mean coordination number": {"bar": "missed, with an error in a change of 13% (15% among films), against a bar of 10% and 69% for predicting no change", "least_change_taken_as_resolved": "17%"}}}, "atoms_in_the_cell": {"Al": 20, "La": 4, "O": 62, "Si": 13}, "density_g_per_cm3": 3.195, "youngs_modulus_gpa": 96.115, "mean_coordination": 4.622, "mean_bond_length_angstrom": 1.878, "formation_energy_ev_per_atom": -3.167, "static_dielectric_constant": 7.467, "refractive_index": 1.637, "tauc_gap_ev": 6.148, "bulk_modulus_gpa": 74.453, "shear_modulus_gpa": 37.404, "electronic_dielectric_constant": 2.639, "hse06_gap_between_levels_at_gamma_ev": 4.972, "failures": [], "structure_from_the_learned_potential": {"cubic_cell_side_angstrom": 10.894, "positions_angstrom": {"Al": [[2.371, 9.44, 2.964], [4.231, 7.881, 0.867], [7.298, 7.481, 10.086], [1.213, 6.712, 0.26], [1.123, 1.136, 6.449], [4.819, 4.113, 8.039], [2.583, 6.471, 3.212], [6.812, 7.574, 4.898], [10.521, 1.713, 1.026], [8.873, 2.333, 5.068], [0.288, 4.814, 8.831], [5.714, 2.685, 3.76], [6.612, 3.103, 6.423], [1.146, 8.659, 5.221], [1.849, 7.448, 8.148], [3.283, 9.717, 6.353], [6.333, 9.169, 7.551], [1.568, 4.203, 0.998], [3.723, 1.777, 6.034], [10.268, 2.394, 8.095]], "La": [[1.44, 4.609, 5.875], [7.059, 1.244, 0.057], [6.416, 10.7, 4.64], [10.13, 6.836, 3.23]], "O": [[10.226, 2.037, 6.286], [9.119, 10.408, 7.112], [2.78, 9.477, 4.645], [3.298, 7.928, 2.429], [10.25, 5.331, 5.222], [7.019, 10.689, 2.002], [3.528, 7.311, 8.553], [4.345, 1.133, 0.566], [6.676, 4.169, 7.923], [4.326, 9.49, 0.313], [9.256, 10.649, 4.415], [3.959, 4.953, 6.659], [10.233, 8.396, 5.516], [10.878, 7.816, 0.901], [1.528, 5.751, 1.954], [7.083, 8.253, 0.799], [0.849, 3.404, 8.005], [9.755, 2.917, 3.711], [2.958, 6.82, 0.076], [1.448, 7.038, 4.415], [2.837, 0.448, 6.782], [8.05, 6.377, 4.616], [9.281, 5.092, 2.129], [6.589, 8.544, 3.405], [0.437, 1.722, 10.438], [5.668, 2.923, 10.464], [4.699, 1.469, 4.594], [1.981, 8.575, 6.836], [8.989, 8.172, 9.865], [7.504, 1.492, 6.536], [3.113, 3.501, 0.804], [7.708, 5.766, 9.836], [4.104, 4.866, 9.38], [6.406, 7.935, 8.676], [0.981, 5.993, 7.734], [0.844, 7.768, 9.585], [0.829, 5.079, 10.491], [2.408, 10.883, 9.994], [0.533, 10.51, 5.717], [8.82, 1.55, 8.851], [6.9, 10.674, 8.497], [7.231, 8.873, 5.99], [7.28, 1.991, 4.146], [5.288, 6.86, 10.758], [10.342, 0.33, 1.974], [8.406, 5.988, 7.2], [4.976, 9.757, 6.568], [9.453, 4.148, 8.65], [2.455, 10.641, 1.762], [0.56, 9.283, 3.332], [4.931, 2.578, 7.11], [5.377, 2.946, 2.116], [3.476, 5.241, 4.082], [0.326, 3.21, 1.733], [10.765, 10.101, 10.177], [8.168, 3.855, 5.794], [0.543, 0.836, 8.147], [8.918, 2.521, 1.158], [8.993, 8.973, 2.504], [5.687, 4.019, 4.968], [2.12, 2.443, 5.637], [5.361, 6.708, 5.211]], "Si": [[8.035, 5.042, 8.49], [4.077, 6.412, 9.753], [4.539, 2.777, 0.735], [9.616, 3.568, 2.271], [0.874, 0.376, 9.659], [3.356, 10.754, 0.432], [7.369, 9.111, 2.071], [9.896, 9.947, 5.803], [10.439, 8.514, 10.334], [4.646, 5.299, 5.226], [8.091, 0.575, 7.787], [10.056, 10.111, 3.022], [8.739, 5.405, 5.725]]}}, "structure_relaxed_by_dft": {"cubic_cell_side_angstrom": 10.842, "positions_angstrom": {"Al": [[2.393, 9.366, 2.892], [4.531, 7.793, 0.824], [7.151, 7.365, 10.154], [1.281, 6.703, 0.259], [1.092, 1.151, 6.375], [5.109, 3.643, 8.711], [2.673, 6.478, 3.099], [6.743, 7.597, 4.979], [10.506, 1.673, 1.011], [8.791, 2.402, 5.069], [0.39, 4.764, 8.787], [5.703, 2.736, 3.743], [6.517, 3.206, 6.456], [1.149, 8.645, 5.148], [1.757, 7.445, 8.068], [3.245, 9.731, 6.326], [6.282, 9.183, 7.585], [1.562, 4.184, 1.005], [3.679, 1.896, 6.087], [10.255, 2.395, 8.067]], "La": [[1.433, 4.574, 5.814], [7.114, 1.128, 0.047], [6.36, 10.723, 4.707], [10.125, 6.767, 3.213]], "O": [[10.139, 2.072, 6.264], [9.051, 10.408, 7.048], [2.774, 9.492, 4.59], [3.415, 7.928, 2.351], [10.172, 5.356, 5.168], [6.991, 10.577, 1.858], [3.437, 7.313, 8.467], [4.375, 1.052, 0.498], [6.776, 4.068, 8.075], [4.357, 9.369, 0.148], [9.144, 10.506, 4.331], [3.609, 4.945, 6.312], [10.197, 8.337, 5.494], [0.104, 7.826, 0.968], [1.536, 5.731, 1.932], [6.593, 8.021, 1.023], [0.926, 3.34, 7.976], [9.692, 2.9, 3.689], [3.027, 6.783, 0.069], [1.534, 7.036, 4.323], [2.814, 0.511, 6.783], [7.985, 6.432, 4.628], [9.202, 5.059, 2.085], [6.508, 8.611, 3.524], [0.503, 1.696, 10.385], [5.486, 2.922, 10.286], [4.686, 1.578, 4.658], [1.923, 8.606, 6.786], [8.793, 8.25, 10.262], [7.437, 1.574, 6.524], [3.076, 3.408, 0.825], [7.82, 5.745, 9.885], [3.946, 4.808, 9.141], [6.465, 7.974, 8.707], [0.921, 5.977, 7.667], [0.723, 7.704, 9.53], [0.886, 5.061, 10.442], [2.424, 10.779, 9.841], [0.49, 10.499, 5.619], [8.802, 1.562, 8.843], [6.857, 10.714, 8.499], [7.203, 8.895, 6.052], [7.258, 2.0, 4.095], [5.319, 6.638, 10.507], [10.192, 0.251, 1.868], [8.391, 5.983, 7.23], [4.934, 9.763, 6.598], [9.506, 4.115, 8.64], [2.466, 10.537, 1.652], [0.542, 9.232, 3.282], [4.908, 2.637, 7.23], [5.434, 2.847, 2.038], [3.735, 5.27, 3.705], [0.316, 3.182, 1.722], [10.695, 10.053, 10.102], [8.086, 3.912, 5.79], [0.506, 0.805, 8.07], [8.88, 2.472, 1.118], [8.877, 8.828, 2.416], [5.674, 4.046, 4.978], [2.068, 2.408, 5.517], [5.32, 6.716, 5.305]], "Si": [[8.109, 5.018, 8.527], [3.995, 6.335, 9.595], [4.478, 2.676, 0.747], [9.547, 3.537, 2.245], [0.883, 0.353, 9.567], [3.377, 10.608, 0.321], [7.234, 9.002, 2.122], [9.819, 9.888, 5.745], [10.351, 8.488, 10.396], [4.572, 5.322, 5.113], [8.054, 0.639, 7.743], [9.951, 9.99, 2.946], [8.681, 5.451, 5.72]]}}, "run_times": ["melt and quench on the learned potential PET-MAD-S 1.6 (with VASP's single points, to correct its pressure), 6 runs (99 to 102 atoms): 6,544 to 6,949 s each on 4 vCPUs (AMD EPYC).", "r²SCAN+rVV10 relaxation in VASP, 6 runs (99 to 102 atoms): 292 to 784 s each on 16 vCPUs (AMD EPYC).", "r²SCAN response to a field in VASP, 4 runs (99 to 102 atoms): 808 to 1,829 s each on 16 vCPUs (AMD EPYC, Intel Xeon).", "r²SCAN+rVV10 force constants in VASP, 4 runs (99 to 102 atoms): 543 to 954 s each on 16 vCPUs (AMD EPYC, Intel Xeon).", "r²SCAN+rVV10 elastic constants in VASP, 6 runs (99 to 102 atoms): 936 to 1,647 s each on 16 vCPUs (AMD EPYC, Intel Xeon).", "HSE06 levels in VASP, 4 runs (99 to 102 atoms): 123 to 182 s each on 16 vCPUs (AMD EPYC).", "r²SCAN response to a field in VASP (again, by damped steps, as the Born charges had missed their sum rule) (102 atoms): 2,809 s on 16 vCPUs (AMD EPYC).", "r²SCAN+U levels in VASP, 4 runs (99 to 102 atoms): 114 to 196 s each on 4 vCPUs (AMD EPYC, Intel Xeon).", "r²SCAN+U optical spectrum in VASP, 4 runs (99 to 102 atoms): 465 to 600 s each on 16 vCPUs (AMD EPYC, Intel Xeon)."]}